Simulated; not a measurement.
{"formula": "Ti5TaC4", "space_group": "C2/m", "property": "surface energy and work function", "of": {"face": "(2 0 -1)", "terminations": ["Ti, with Ti at 0.11 Å and 2 C at 1.26 Å beneath it as cut", "Ti, with 2 C at 1.15 Å beneath it as cut"]}, "method": {"name": "r²SCAN on a slab", "program": "dft", "known_error": "In our r²SCAN tests on four faces of Fe and Ni, work functions were 0.25 to 1.0 eV too low, and Fe's mean surface energy matched measurement; other magnets' are untested."}, "notes": ["The slab was started in the crystal's magnetic order, and no other was tried at the face.", "The surface stress is rough: in our test on one face of a metal, it went from 0.8 to 1.9 N/m with the mesh and the thickness.", "The cut parts a slightly buckled plane of atoms, and a face that ends in the whole plane can have very different values.", "The cut breaks 49.6 Ti–Ti (2.95 to 3.28 Å), 16.5 Ti–C (2.11 to 2.16 Å) and 4.1 Ti–Ta (3.08 Å) bonds per nm², for the two new faces together.", "The slab's two sides differ, so its energy and stress are their means, and any pair of numbers is in the order of the terminations.", "The slab is bare and stoichiometric. A learned potential (PET-OMat) chose its cut and starting positions, from which r²SCAN relaxed it, with its middle held. A reconstruction may have been missed, and no other thickness was tried.", "The values leave out spin–orbit coupling."], "caution": "The crystal's structure or ground state is in some doubt; see the notes after the results.", "structure": {"cell": {"a": 13.271, "b": 3.101, "c": 6.17, "beta": 105.03}, "sites": [["Ti", "2a", 0, 0, 0], ["Ti", "4i", 0.3318, 0, 0.1785], ["Ti", "4i", 0.335, 0, 0.648], ["Ta", "2c", 0, 0, 0.5], ["C", "4i", 0.1715, 0, 0.5933], ["C", "4i", 0.496, 0, 0.2411]], "relaxed_in": "r²SCAN", "starting_structure": "a calculated one from the Alexandria database", "slab": {"atoms": 60, "thickness_A": 15.2, "surface_cell": {"a": 3.1, "b": 15.6, "gamma": 90.0}}}, "values": {"mean_surface_energy_J_per_m2": 2.99, "work_function_eV": [3.73, 3.53], "mean_tensile_surface_stress_averaged_over_directions_N_per_m": 0.5, "outer_atoms_move_out_from_slab_middle_A": [{"Ti": -0.19}, {"Ti": -0.16}]}, "ground_state": {"method": "r²SCAN", "program": "dft", "energy_above_hull_meV_per_atom": 67, "magnetic_order": "antiferromagnetic"}, "notes_on_the_results": {"notes": ["Another cut of this face gives 2.97 J/m².", "The remaining notes are on the crystal's structure and ground state.", "Only some starts reach its moments, and DFT often gives such a metal moments that the real one lacks, so this one's may not be real."]}, "run_times": {"this_property": ["The learned potential PET-OMat, first guess at the structure, which DFT may not use (20 atoms): 10 s on 4 vCPUs (AMD EPYC).", "The learned potential PET-OMat, screening and relaxations of candidate slabs, 4 runs: from 69 s (at most 96 atoms, 1 face) to 4.9 min (at most 157 atoms, 7 faces) on 16 vCPUs (AMD EPYC), summing to 12 min.", "r²SCAN relaxation in a fixed cell, 6 runs (spin-polarised, cell with vacuum): from 1.7 min (20 atoms, 72 k-points, 6 steps) to 8.8 min (60 atoms, 36 k-points, 7 steps) on 16 vCPUs (AMD EPYC), summing to 25 min.", "r²SCAN single point, 10 runs: from 35 s (40 atoms, 90 k-points, cell with vacuum) to 9.6 min (60 atoms, 72 k-points, spin-polarised, cell with vacuum) on 16 vCPUs (AMD EPYC), summing to 36 min.", "Together these used 20 vCPU-hours.", "These runs were for 5 cuts of its faces together."]}}